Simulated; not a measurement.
{"formula": "BPO4", "space_group": "I-4", "property": "the gap in a hybrid that is tuned to an exact condition in this crystal", "method": {"name": "an optimally tuned hybrid, starting from the crystal as relaxed in r²SCAN", "program": "Our DFT code; Quantum ESPRESSO 7.5 and the patched development version 8.0dev_s227 for the tuning; Wannier90 4.0.3", "run_in": "an optimally tuned hybrid", "in_general": "It is a PBE-based variant of Wing et al.'s hybrid (arXiv:2012.03278). Exact exchange has a share 1/ε∞ at long range. At short range it is tuned until removing an electron from a valence Wannier function costs its level's depth. Elements beyond Ni bring spin–orbit coupling. On 16 simple solids' measured cells, ours missed measured gaps by 0.13 eV on average, 0.4 at worst, allowing for omitted zero-point motion. Quantum ESPRESSO gives the energies, Wannier90 the function, pydefect the images' term and our DFT code the bands. Our own scripts find the share and the function's level and spread, and take spin–orbit coupling and off-mesh edges from a simpler hybrid.", "caveats": ["With r²SCAN's permittivity in place of a hybrid's, this version's gaps lay 0.1 eV under the published method's on average in 16 solids, and 0.3 eV under at most."]}, "notes": ["The crystal as relaxed in r²SCAN was calculated, with no atom moved, in a hybrid based on PBE whose share of exact exchange changes smoothly with the distance between electrons, from one value to another, and is half-way at 1.3 Å. That distance, set by a range parameter of 0.2 per bohr, is held fixed. Quantum ESPRESSO and Wannier90 tuned the share, and our DFT code gave the bands.", "The share at short range was tuned on a Wannier function of the topmost isolated valence bands (8 per formula unit), the one whose mean level was highest in a first trial. Its centre is at O, and its spread is 1.31 Å².", "This is the gap of a rigid lattice. Zero-point motion narrows MgO's by 0.5 eV and LiF's by 1.2 (Miglio et al., arXiv:2011.12765; Engel et al., arXiv:2205.04265)."], "structure": {"cell": {"a": 4.352, "c": 6.659}, "sites": [["B", "2a", 0, 0, 0], ["P", "2c", 0, 0.5, 0.25], ["O", "8g", 0.1387, 0.2414, 0.1231]], "relaxed_in": "r²SCAN", "starting_structure": "a measured one from the Crystallography Open Database"}, "values": {"band_gap_by_the_optimally_tuned_hybrid_in_eV": 11.78, "excess_of_the_least_direct_gap_over_the_band_gap_by_the_optimally_tuned_hybrid_in_eV": 0.25, "tuned_share_of_exact_exchange_at_short_range_in_%": 37.7, "spread_of_the_Wannier_function_that_it's_tuned_on_in_Å²": 1.31}, "notes_on_the_results": {"notes": ["At long range the share is 39.5%, the inverse of the electronic permittivity, which by perturbation theory in r²SCAN is 2.53, the mean of the principal values 2.52, 2.52 and 2.54.", "In exact theory, taking an electron out of the highest filled level costs just that level's depth. A solid's bands are too spread out to show whether a hybrid obeys this, so it is asked of the function. In a cell of 48 atoms, with 1.03 eV added for the hole's periodic images, taking the electron out cost 0.07 eV more than the depth at a share of 36%, and 0.10 eV less than the depth at a share of 40%. A straight line through those gives the tuned share, 37.7%. An error of a tenth in the images' term would move that by 2.3 points.", "Band gap in the tuned hybrid, without spin–orbit coupling: 11.78 eV, indirect, from the zone-boundary point k = (0, 0, 1) to Γ. The least direct gap is 12.03 eV, at Γ. Here k is in the reciprocal axes of the conventional cell."]}, "run_times": {"this_calculation": ["Our DFT code, r²SCAN DFPT permittivity and Born charges with their ground state (6 atoms, 144 k-points): 19 s on 4 vCPUs (AMD EPYC).", "pydefect, image-charge correction: 2 s on 4 vCPUs (AMD EPYC).", "Our DFT code, PBE-based global hybrid single point with band energies (6 atoms, 75 k-points, bands at 6 k-points): 12 s on 16 vCPUs (Intel Xeon).", "Our DFT code, range-separated hybrid single point (6 atoms, 75 k-points): 3 s on 16 vCPUs (AMD EPYC)."]}}